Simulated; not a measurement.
{"material": "amorphous SiO₂/largely crystalline HfO₂ with an oxide layer of 50% Eu and 50% Rb", "family": "dipole layers between amorphous silica and largely crystalline hafnia", "design": {"dopant": "Eu", "codopant": "Rb", "share": 50}, "added_cations_1e14_per_cm2": {"Eu": 3.63, "Rb": 3.63}, "method": "Learned potentials made this structure. NEP89 quenched the two films, and PET-MAD relaxed them, and then, with every mass set to 25 u, melted the middle of the stack at 5000 K, held it at 3200 K for 4.5 ps, cooled it to 1400 K in 9 ps and then to 100 K, and relaxed it. r²SCAN in VASP at 420 eV (PAW, Γ point, dipole correction) then relaxed it for up to 12 steps, towards 0.12 eV/Å. Atoms tagged 0 stayed where the potentials put them, and those tagged 2 moved as one body. A threshold shift is the vacuum step of a blank, which is the same stack with a layer of HfO₂, less this stack's. The learned potential is poor for open 4f shells, so it melted Y in place of Eu, and only the DFT relaxation tells the two apart. There Eu is trivalent, with its 4f electrons held in the core, so their levels are left out of the gap. Our DFT code has no PAW file of Eu, Gd or Yb with 4f in the core, so VASP calculated these cells. The undoped ones are our DFT code's.", "check_against_measurements": "This method missed its check: for six elements, differences between mean shifts were 0.32 V off, where 0.25 was allowed and predicting no change gives 0.44. That supports a large change's direction, and not its size. The other quantities are unchecked. No measured shift was compared for Eu. No measured shift was compared for Rb.", "limits": "There is no silicon channel, gate metal or fixed charge, and the layer was put at the interface by hand. The potentials have no explicit long-range electrostatics. PET-MAD's energies favour large dipoles more than r²SCAN's do, so it probably exaggerates differences between layers. The slab's free faces can set its gap. The melt's height is fixed by an assumed volume for each oxide, which the added thickness mostly repeats.", "note": "This is one small glass. Its step scatters from glass to glass by 0.6 to 1.2 V, depending on the layer, so only the mean of many is a prediction. A state's shares are of its weight inside VASP's PAW spheres, and another division would give other shares.", "zero_of_the_shifts": "The blank only adds HfO₂ to HfO₂, which should shift nothing, yet its vacuum step lies 0.26 ± 0.05 V from that of the stack with no layer, for an unknown cause. So the zero of these shifts is unsure by about that much, and those from the blank were mostly more negative than the measured ones.", "threshold_shift_of_all_cells_V": {"mean": -1.35, "standard_error": 0.097, "cells": 124, "mean_from_the_stack_with_no_layer": -1.085}, "r2SCAN": {"vacuum_step_hafnia_less_silica_eV": 0.697, "slab_gap_eV": 3.288, "highest_filled_state_shares": {"O": 0.94, "Si": 0.0, "Hf": 0.06, "Rb": 0.0, "Eu": 0.0}, "lowest_empty_state_shares": {"O": 0.61, "Si": 0.33, "Hf": 0.01, "Rb": 0.01, "Eu": 0.05}, "threshold_shift_V": -2.555, "largest_force_left_eV_per_angstrom": 0.334, "dopants": {"Eu": {"effective_coordination_number": 4.78, "oxygen_bond_angstrom": 2.256, "share_of_its_oxygens_on_Si": 0.44, "share_of_its_oxygens_on_Hf": 0.69}, "Rb": {"effective_coordination_number": 5.22, "oxygen_bond_angstrom": 2.894, "share_of_its_oxygens_on_Si": 0.48, "share_of_its_oxygens_on_Hf": 0.71}}, "Si_O_Si_bridges": 42, "oxygens_on_one_Si": 11, "O_O_bonds": 0}, "structure_from_the_learned_potentials": {"cell_angstrom": [10.5, 10.5, 30.0], "elements": "O O Si O Si O O O O O Si Si O O O O O O O Si O O Si O O O O O Si O O O O Si O Si O Si O O Si O O O Si O O O Si O Si Si Si Si Si O O O O O O O O O Si Si Si Si O Si O Si Hf O O O Hf Hf O O O O O O Hf Hf O O O O O O O O O O O O O O O Hf Hf O O Hf Hf O O Hf Hf O O O Hf O O Hf Hf Hf O Hf O O O O O Hf O O Hf Hf O Hf O O O O Hf Hf O O Hf Hf O O Rb O Rb Eu Eu O O Rb O Rb O O Eu Eu", "tags": "0001001101111000001110110011010100000101011001001011111111001111100000001122122121212221211112212222221121111222212211221121211222112111121211121111111111111111", "positions_angstrom": [[3.497, 2.172, 6.555], [4.709, 10.22, 8.882], [0.591, 2.062, 8.917], [7.423, 2.541, 9.678], [2.102, 1.363, 6.565], [1.678, 7.81, 5.457], [0.896, 2.04, 10.495], [5.627, 3.877, 10.898], [9.574, 1.588, 8.573], [8.72, 0.371, 10.71], [6.086, 3.398, 9.448], [10.254, 5.491, 12.179], [4.307, 4.659, 13.008], [1.025, 2.388, 5.9], [9.637, 4.157, 6.648], [4.038, 8.484, 6.109], [7.383, 0.137, 8.524], [5.687, 0.768, 6.715], [4.666, 8.644, 10.911], [4.208, 4.47, 11.459], [10.212, 5.882, 10.558], [10.448, 8.305, 9.19], [4.486, 10.414, 10.5], [9.911, 3.959, 12.646], [1.365, 6.654, 7.838], [8.922, 6.267, 8.268], [8.234, 7.569, 10.441], [2.326, 7.874, 10.131], [2.509, 8.99, 6.215], [8.452, 9.009, 12.615], [2.26, 10.498, 5.69], [5.437, 0.608, 11.634], [4.19, 7.248, 8.486], [8.236, 1.189, 9.392], [9.948, 6.637, 5.922], [6.011, 10.142, 7.856], [7.526, 5.428, 6.228], [3.845, 7.351, 10.049], [5.747, 3.474, 6.63], [4.894, 1.636, 16.748], [4.978, 2.168, 7.169], [8.95, 6.395, 12.754], [1.154, 5.903, 12.783], [4.911, 2.234, 8.812], [9.001, 5.64, 6.777], [6.471, 7.124, 12.314], [5.216, 6.1, 6.59], [1.629, 1.094, 8.113], [2.34, 2.019, 11.274], [0.963, 3.523, 8.277], [5.201, 8.091, 12.586], [9.489, 6.987, 9.59], [6.156, 0.827, 16.081], [5.256, 0.335, 13.343], [8.047, 7.545, 12.05], [4.06, 5.939, 10.72], [3.797, 7.654, 13.134], [3.043, 0.587, 10.773], [6.573, 4.87, 8.683], [2.074, 9.091, 7.768], [8.683, 1.238, 13.142], [6.091, 1.246, 14.4], [0.213, 10.402, 12.652], [3.714, 0.323, 13.728], [9.115, 10.462, 12.245], [6.244, 4.941, 7.076], [4.938, 7.596, 7.118], [1.471, 7.997, 8.763], [6.199, 8.6, 7.39], [1.042, 6.544, 6.239], [1.518, 5.007, 5.955], [0.704, 3.779, 6.674], [7.116, 6.879, 19.663], [6.011, 10.351, 18.634], [6.267, 6.556, 22.728], [9.767, 4.033, 22.538], [4.431, 1.199, 18.89], [8.017, 5.441, 23.02], [8.012, 9.32, 24.474], [1.78, 7.629, 14.927], [6.267, 4.032, 22.536], [7.934, 5.072, 20.9], [2.766, 6.556, 22.729], [9.884, 5.11, 18.745], [4.516, 5.442, 23.02], [1.015, 0.193, 23.006], [8.02, 6.881, 24.54], [3.419, 9.406, 18.408], [9.766, 1.313, 22.72], [0.67, 7.652, 17.488], [6.396, 5.196, 18.951], [8.183, 10.448, 20.787], [9.175, 2.386, 19.357], [4.514, 9.321, 24.478], [4.516, 6.88, 24.543], [0.878, 5.425, 20.964], [6.264, 9.284, 22.524], [4.515, 4.067, 24.489], [9.767, 6.559, 22.718], [4.514, 1.625, 24.534], [9.767, 9.287, 22.522], [6.267, 8.031, 24.11], [6.004, 3.953, 20.402], [4.114, 3.078, 19.69], [2.766, 9.282, 22.524], [7.817, 0.875, 18.932], [9.776, 4.017, 20.35], [0.872, 0.163, 20.85], [9.638, 10.292, 18.627], [1.015, 5.441, 23.019], [9.767, 8.029, 24.105], [1.017, 4.067, 24.491], [1.016, 1.625, 24.537], [4.126, 0.148, 20.687], [2.766, 8.03, 24.111], [2.765, 1.308, 22.718], [6.381, 2.175, 19.564], [2.277, 8.447, 16.7], [9.766, 2.775, 24.118], [6.266, 2.774, 24.116], [1.457, 8.202, 20.204], [0.02, 2.136, 13.363], [8.015, 4.067, 24.492], [1.135, 3.065, 20.205], [2.764, 4.032, 22.535], [2.384, 5.627, 18.861], [5.896, 9.728, 16.06], [4.514, 0.192, 23.004], [1.011, 6.88, 24.54], [6.266, 1.308, 22.722], [9.858, 9.335, 20.429], [0.648, 6.618, 19.186], [8.016, 1.625, 24.538], [2.685, 4.371, 20.356], [4.497, 5.239, 20.971], [0.4, 2.151, 15.197], [9.12, 7.523, 19.918], [1.015, 9.32, 24.476], [3.419, 8.815, 20.366], [8.016, 0.195, 23.005], [7.101, 7.619, 17.866], [7.553, 1.181, 16.82], [5.393, 8.62, 17.68], [2.766, 2.774, 24.114], [2.594, 4.039, 15.427], [5.861, 9.332, 13.323], [4.547, 4.782, 17.153], [5.209, 7.855, 19.806], [9.034, 9.247, 16.045], [2.774, 5.759, 14.177], [2.656, 1.891, 15.705], [2.6, 1.562, 17.953], [4.051, 7.512, 16.625], [10.338, 4.811, 16.108], [1.948, 10.133, 15.676], [7.092, 3.689, 13.309], [1.969, 2.058, 12.823], [3.14, 3.375, 10.883], [2.046, 9.351, 13.649], [0.746, 1.329, 19.052]]}, "structure_after_r2SCAN": {"cell_angstrom": [10.5, 10.5, 30.0], "elements": "O O Si O Si O O O O O Si Si O O O O O O O Si O O Si O O O O O Si O O O O Si O Si O Si O O Si O O O Si O O O Si O Si Si Si Si Si O O O O O O O O O Si Si Si Si O Si O Si Hf O O O Hf Hf O O O O O O Hf Hf O O O O O O O O O O O O O O O Hf Hf O O Hf Hf O O Hf Hf O O O Hf O O Hf Hf Hf O Hf O O O O O Hf O O Hf Hf O Hf O O O O Hf Hf O O Hf Hf O O Rb O Rb Eu Eu O O Rb O Rb O O Eu Eu", "tags": "0001001101111000001110110011010100000101011001001011111111001111100000001122122121212221211112212222221121111222212211221121211222112111121211121111111111111111", "positions_angstrom": [[3.497, 2.172, 6.555], [4.709, 10.22, 8.882], [0.591, 2.062, 8.917], [7.426, 2.553, 9.638], [2.102, 1.363, 6.565], [1.678, 7.81, 5.457], [0.882, 2.071, 10.491], [5.621, 3.884, 10.921], [9.574, 1.588, 8.573], [8.628, 0.37, 10.71], [6.081, 3.404, 9.472], [10.184, 5.464, 12.086], [4.308, 4.74, 13.05], [1.025, 2.388, 5.9], [9.637, 4.157, 6.648], [4.038, 8.484, 6.109], [7.383, 0.137, 8.524], [5.687, 0.768, 6.715], [4.658, 8.68, 10.891], [4.208, 4.484, 11.509], [10.165, 5.882, 10.488], [10.448, 8.305, 9.19], [4.442, 10.459, 10.48], [9.751, 3.94, 12.446], [1.365, 6.654, 7.838], [8.922, 6.267, 8.268], [8.195, 7.598, 10.418], [2.326, 7.872, 10.126], [2.509, 8.99, 6.215], [8.433, 8.997, 12.617], [2.26, 10.498, 5.69], [5.428, 0.688, 11.543], [4.19, 7.248, 8.486], [8.236, 1.189, 9.392], [9.948, 6.637, 5.922], [6.011, 10.142, 7.856], [7.526, 5.428, 6.228], [3.852, 7.356, 10.062], [5.747, 3.474, 6.63], [4.509, 2.058, 16.575], [4.978, 2.168, 7.169], [8.909, 6.384, 12.701], [1.107, 5.827, 12.649], [4.911, 2.234, 8.812], [9.001, 5.64, 6.777], [6.432, 7.198, 12.336], [5.216, 6.1, 6.59], [1.629, 1.094, 8.113], [2.282, 2.026, 11.348], [0.963, 3.523, 8.277], [5.184, 8.205, 12.591], [9.456, 7.017, 9.577], [5.748, 1.169, 15.988], [5.182, 0.446, 13.251], [8.01, 7.553, 12.032], [4.048, 5.928, 10.705], [3.771, 7.771, 13.099], [2.985, 0.608, 10.771], [6.573, 4.87, 8.683], [2.074, 9.091, 7.768], [8.472, 1.236, 13.151], [5.845, 1.5, 14.29], [0.07, 10.55, 12.559], [3.625, 0.339, 13.484], [8.966, 10.493, 12.249], [6.244, 4.941, 7.076], [4.938, 7.596, 7.118], [1.471, 7.997, 8.763], [6.199, 8.6, 7.39], [1.042, 6.544, 6.239], [1.518, 5.007, 5.955], [0.704, 3.779, 6.674], [6.57, 7.293, 19.539], [5.469, 10.779, 18.472], [5.667, 7.017, 22.543], [9.167, 4.494, 22.354], [3.975, 1.675, 18.788], [7.416, 5.902, 22.836], [7.412, 9.781, 24.289], [1.428, 7.746, 14.769], [5.666, 4.493, 22.352], [7.354, 5.533, 20.736], [2.166, 7.017, 22.545], [9.27, 5.566, 18.588], [3.916, 5.903, 22.835], [0.415, 0.654, 22.821], [7.419, 7.342, 24.356], [2.836, 9.59, 18.22], [9.165, 1.774, 22.535], [0.115, 8.018, 17.284], [5.839, 5.635, 18.812], [7.602, 10.884, 20.629], [8.59, 2.83, 19.222], [3.914, 9.782, 24.293], [3.916, 7.341, 24.358], [0.296, 5.882, 20.782], [5.663, 9.745, 22.34], [3.914, 4.528, 24.304], [9.166, 7.02, 22.534], [3.914, 2.086, 24.35], [9.166, 9.748, 22.338], [5.667, 8.492, 23.926], [5.41, 4.41, 20.257], [3.558, 3.558, 19.514], [2.166, 9.743, 22.339], [7.279, 1.314, 18.826], [9.209, 4.46, 20.183], [0.286, 0.611, 20.678], [9.051, 10.697, 18.485], [0.415, 5.902, 22.834], [9.166, 8.49, 23.92], [0.417, 4.528, 24.306], [0.415, 2.086, 24.352], [3.516, 0.566, 20.457], [2.166, 8.491, 23.926], [2.165, 1.769, 22.534], [5.821, 2.626, 19.416], [1.829, 8.639, 16.544], [9.166, 3.236, 23.933], [5.666, 3.235, 23.932], [0.863, 8.65, 20.023], [-0.194, 2.181, 13.29], [7.414, 4.528, 24.308], [0.576, 3.546, 19.953], [2.164, 4.493, 22.35], [1.771, 6.073, 18.657], [5.4, 10.088, 15.949], [3.914, 0.653, 22.82], [0.411, 7.341, 24.356], [5.665, 1.769, 22.537], [9.29, 9.778, 20.282], [0.042, 7.07, 19.027], [7.415, 2.086, 24.354], [2.101, 4.844, 20.174], [3.906, 5.702, 20.792], [0.029, 2.35, 15.12], [8.561, 7.973, 19.776], [0.414, 9.781, 24.292], [2.836, 9.218, 20.199], [7.416, 0.656, 22.82], [6.573, 8.043, 17.755], [7.14, 1.538, 16.71], [4.85, 8.993, 17.579], [2.166, 3.235, 23.93], [2.235, 4.227, 15.354], [5.876, 9.466, 13.278], [4.097, 5.086, 17.056], [4.683, 8.29, 19.672], [8.466, 9.462, 16.03], [2.655, 5.932, 14.167], [2.358, 2.071, 15.568], [2.192, 1.843, 17.804], [3.645, 7.772, 16.456], [10.137, 5.082, 16.038], [1.658, 10.287, 15.459], [6.995, 3.903, 13.547], [1.814, 2.078, 12.877], [3.141, 3.355, 10.992], [1.896, 9.431, 13.454], [0.207, 1.751, 18.819]]}, "run_times": ["melt and quench of 2 cells with the learned potential PET-MAD, 64 runs (160 atoms): 1,997 to 6,272 s each on 4 vCPUs (AMD EPYC, Intel Xeon).", "r²SCAN relaxation in VASP, 124 runs (160 atoms): 859 to 5,820 s each on 16 vCPUs (AMD EPYC, Intel Xeon).", "HSE06 single point in VASP, 4 runs (160 atoms): 1,174 to 1,704 s each on 16 vCPUs (AMD EPYC).", "r²SCAN relaxation in VASP, with no result as it passed its time limit: 24,004 s on 16 vCPUs (AMD EPYC)."]}